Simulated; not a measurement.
{"material": "amorphous Sc₁O₁.₂₉N₀.₁₄ on Si", "family": "amorphous insulators on silicon, germanium and other cubic channels", "design": {"channel": "Si", "host": "Sc", "guest": null, "share": 0.3, "nitrogen": 0.1}, "what": "one periodic stack of amorphous Sc₁O₁.₂₉N₀.₁₄ and Si(001), with two interfaces", "formula": "Sc49N9O76Si88", "method": "A stack is periodic, with two abrupt interfaces on Si(001), and has no native oxide, interlayer, hydrogen or fixed charge. The insulator has just enough extra anions to take the electrons of the faces' cut bonds. The insulator was melted and quenched between the faces by the learned potential PET-MAD, with every mass set to 25 u, under restraints that keep the channel whole, its back bonds free of anions, the anions apart and the film unpolarised. Then r²SCAN relaxed it for up to about eight steps at one k-point, with the channel's inner planes held, and lined up the two sides by the potentials at their atoms. The insulator's edges are medians over 6 cells of the glass alone, which PET-MAD quenched and r²SCAN relaxed. They are from PBE0 with 1/ε∞ of exact exchange, in one snapshot of PET-MAD's zero-point and 300 K vibrations. The channel's edges are HSE06's at r²SCAN's lattice, with the valence edge raised as spin–orbit coupling raises r²SCAN's. The code is our DFT code, but for the channel's lattice and spin–orbit shift and the glass's ε∞, which are VASP's.", "check_against_measurements": {"summary": "This method failed its check, against internal photoemission from one group on 12 channels and photoemission from seven groups on silicon. Between channels, a change in the insulator's conduction edge over the channel's valence edge was 0.68 eV off (root mean square), where 0.5 was allowed and predicting no change gives 0.70. A change of insulator was 0.69 eV off for electrons, against 0.64, and 0.87 for holes, against 0.92. Without silica, both were about twice as far off as predicting no change. Against internal photoemission, the conduction edges of insulators other than silica lay 0.5 eV too low on silicon, on average, and 0.5 eV too high on germanium. Barriers for holes were 0.7 eV too high on average, and Al₂O₃'s and HfO₂'s on silicon 0.9 to 2.3 eV too high. Nine of the alloy channels weren't compared, SiGe among them. The channel's gap, which the barrier for electrons subtracts, is unchecked, as are the density, the permittivity and the bonds.", "properties": {}}, "caveats": ["The potential feels no long-range field, and it sets where the ions near the interface end up, and so the interface's dipole. Melting eight pairs again in r²SCAN moved their mean barriers by up to 0.7 eV, and the standard errors leave that out.", "A stack has a gap if r²SCAN gives it over 0.3 eV at its one k-point. The others are averaged in, and the mean is unsound if they are the majority.", "By our own rule, a cell is partly crystallised if its cations' strongest Bragg peak is over half a perfect crystal's. Glassy ones have 0.15 to 0.4 of it, and some lie between.", "The hybrid's gaps of these glasses can miss those of real films by about 2 eV either way. Silica's is 9.9 eV against a measured 8.9 (Afanas'ev and Stesmans, 2000)."], "against_photoemission": "This very pair wasn't compared. In the check's Sc₂O₃ on Si, the insulator's conduction edge over the channel's valence edge is 0.33 eV below one group's measured value, and the barrier for holes is 0.51 eV above what follows from that group's gap of the insulator. Nitrogen moves the valence edge, and this design may miss by another amount.", "this_stack": {"electron_barrier_ev": 1.025, "hole_barrier_ev": 2.913, "r2scan_gap_at_one_k_point_ev": 1.229}, "mean_of_all_stacks": {"electron_barrier_ev": 1.734, "hole_barrier_ev": 2.204, "percent_with_a_gap": 80.0}, "partly_crystallised": false, "strongest_bragg_peak_of_the_cations": 0.292, "mean_atom_of_the_channel_faces": {"bonds_to_insulator_anions": 2.0, "bonds_to_insulator_cations": 0.0, "bonds_along_the_face": 0.0, "share_with_under_four_bonds": 0.0}, "largest_force_left_ev_angstrom": 0.063, "quench_ps": 14.4, "structure_from_learned_potential": {"lattice_angstrom": [[10.88, 0.0, 0.0], [0.0, 10.88, 0.0], [0.0, 0.0, 30.487]], "sites_fractional": [["Si", 0.0087, 0.9767, 0.4446], ["Si", 0.2786, 0.2811, 0.4479], ["Si", 0.9728, 0.4639, 0.4495], ["Si", 0.2581, 0.7725, 0.4448], ["Si", 0.4753, 0.9768, 0.4459], ["Si", 0.7586, 0.2643, 0.4496], ["Si", 0.4828, 0.4955, 0.4488], ["Si", 0.802, 0.7848, 0.4551], ["Si", 0.1214, 0.3698, 0.4033], ["Si", 0.3767, 0.1283, 0.4023], ["Si", 0.1275, 0.8712, 0.3946], ["Si", 0.3746, 0.6303, 0.403], ["Si", 0.6235, 0.3793, 0.404], ["Si", 0.881, 0.1243, 0.4065], ["Si", 0.6381, 0.8735, 0.408], ["Si", 0.878, 0.6253, 0.4069], ["Si", 0.9998, 0.2462, 0.3578], ["Si", 0.253, 0.0051, 0.3557], ["Si", 0.9971, 0.7425, 0.3564], ["Si", 0.2472, 0.5019, 0.3586], ["Si", 0.5031, 0.252, 0.3577], ["Si", 0.7509, 0.0032, 0.3598], ["Si", 0.5064, 0.7533, 0.3594], ["Si", 0.751, 0.5041, 0.3593], ["Si", 0.125, 0.125, 0.3123], ["Si", 0.375, 0.375, 0.3123], ["Si", 0.125, 0.625, 0.3123], ["Si", 0.375, 0.875, 0.3123], ["Si", 0.625, 0.125, 0.3123], ["Si", 0.875, 0.375, 0.3123], ["Si", 0.625, 0.625, 0.3123], ["Si", 0.875, 0.875, 0.3123], ["Si", 0.0, 0.0, 0.2676], ["Si", 0.25, 0.25, 0.2676], ["Si", 0.0, 0.5, 0.2676], ["Si", 0.25, 0.75, 0.2676], ["Si", 0.5, 0.0, 0.2676], ["Si", 0.75, 0.25, 0.2676], ["Si", 0.5, 0.5, 0.2676], ["Si", 0.75, 0.75, 0.2676], ["Si", 0.125, 0.375, 0.223], ["Si", 0.375, 0.125, 0.223], ["Si", 0.125, 0.875, 0.223], ["Si", 0.375, 0.625, 0.223], ["Si", 0.625, 0.375, 0.223], ["Si", 0.875, 0.125, 0.223], ["Si", 0.625, 0.875, 0.223], ["Si", 0.875, 0.625, 0.223], ["Si", 0.0, 0.25, 0.1784], ["Si", 0.25, 0.0, 0.1784], ["Si", 0.0, 0.75, 0.1784], ["Si", 0.25, 0.5, 0.1784], ["Si", 0.5, 0.25, 0.1784], ["Si", 0.75, 0.0, 0.1784], ["Si", 0.5, 0.75, 0.1784], ["Si", 0.75, 0.5, 0.1784], ["Si", 0.125, 0.125, 0.1338], ["Si", 0.375, 0.375, 0.1338], ["Si", 0.125, 0.625, 0.1338], ["Si", 0.375, 0.875, 0.1338], ["Si", 0.625, 0.125, 0.1338], ["Si", 0.875, 0.375, 0.1338], ["Si", 0.625, 0.625, 0.1338], ["Si", 0.875, 0.875, 0.1338], ["Si", 0.999, 0.9958, 0.088], ["Si", 0.2498, 0.251, 0.089], ["Si", 0.999, 0.4972, 0.0863], ["Si", 0.254, 0.7488, 0.0904], ["Si", 0.4995, 0.9969, 0.087], ["Si", 0.7532, 0.2488, 0.0872], ["Si", 0.5019, 0.4985, 0.0887], ["Si", 0.7499, 0.7524, 0.0864], ["Si", 0.1236, 0.3643, 0.0411], ["Si", 0.3743, 0.1285, 0.0438], ["Si", 0.1317, 0.8695, 0.0454], ["Si", 0.3766, 0.6263, 0.045], ["Si", 0.6295, 0.379, 0.0426], ["Si", 0.8698, 0.1128, 0.0414], ["Si", 0.6222, 0.8733, 0.0384], ["Si", 0.8772, 0.6291, 0.0406], ["Si", 0.0171, 0.2109, 0.9974], ["Si", 0.2363, 0.0128, 0.0009], ["Si", 0.0329, 0.73, 0.9971], ["Si", 0.2386, 0.5131, 0.0018], ["Si", 0.5182, 0.2361, 0.0001], ["Si", 0.7206, 0.0189, 0.9908], ["Si", 0.513, 0.7257, 0.994], ["Si", 0.7319, 0.524, 0.9959], ["Sc", 0.2284, 0.2736, 0.6885], ["N", 0.7273, 0.9707, 0.8177], ["Sc", 0.4387, 0.7581, 0.7766], ["O", 0.0927, 0.4794, 0.7835], ["Sc", 0.9285, 0.5841, 0.8005], ["Sc", 0.0644, 0.8562, 0.5257], ["O", 0.0055, 0.9234, 0.5896], ["O", 0.8544, 0.3747, 0.4689], ["N", 0.1187, 0.4303, 0.6794], ["O", 0.128, 0.6093, 0.9827], ["O", 0.0218, 0.6985, 0.5547], ["O", 0.6484, 0.8678, 0.6911], ["O", 0.3578, 0.1195, 0.79], ["Sc", 0.4775, 0.2285, 0.7439], ["O", 0.6212, 0.2641, 0.5833], ["O", 0.4892, 0.0373, 0.495], ["Sc", 0.0214, 0.2676, 0.8902], ["N", 0.9185, 0.8771, 0.4737], ["O", 0.5455, 0.8079, 0.5743], ["Sc", 0.7115, 0.194, 0.6397], ["O", 0.1894, 0.73, 0.4901], ["Sc", 0.1738, 0.0078, 0.6178], ["O", 0.1229, 0.1202, 0.5605], ["Sc", 0.7476, 0.3079, 0.8148], ["O", 0.0747, 0.451, 0.8895], ["Sc", 0.1471, 0.5839, 0.5354], ["N", 0.4818, 0.8509, 0.8334], ["O", 0.2455, 0.2288, 0.4965], ["Sc", 0.5278, 0.0375, 0.8203], ["O", 0.1452, 0.1293, 0.8939], ["O", 0.3435, 0.3364, 0.8596], ["O", 0.4765, 0.2787, 0.9522], ["Sc", 0.2709, 0.1674, 0.8484], ["O", 0.5308, 0.5582, 0.4934], ["O", 0.0394, 0.6774, 0.8455], ["O", 0.7905, 0.4863, 0.9489], ["O", 0.2829, 0.9549, 0.9547], ["O", 0.7874, 0.1023, 0.6889], ["O", 0.8579, 0.2887, 0.7605], ["O", 0.7492, 0.0424, 0.5847], ["O", 0.6956, 0.5139, 0.5676], ["O", 0.3584, 0.8728, 0.7313], ["O", 0.8047, 0.4812, 0.8339], ["Sc", 0.4124, 0.5755, 0.9153], ["Sc", 0.2305, 0.2624, 0.5658], ["N", 0.7441, 0.9804, 0.9384], ["O", 0.1184, 0.004, 0.4815], ["Sc", 0.6706, 0.8911, 0.6176], ["O", 0.1288, 0.6867, 0.642], ["O", 0.7348, 0.7282, 0.4973], ["Sc", 0.2363, 0.5331, 0.7395], ["O", 0.2489, 0.1828, 0.6288], ["Sc", 0.6698, 0.7926, 0.8262], ["Sc", 0.7515, 0.5517, 0.6275], ["Sc", 0.8463, 0.8353, 0.9176], ["O", 0.5711, 0.2883, 0.6797], ["Sc", 0.6222, 0.6605, 0.5373], ["Sc", 0.7247, 0.5346, 0.8914], ["O", 0.4238, 0.0809, 0.8777], ["Sc", 0.9245, 0.9177, 0.8139], ["O", 0.8552, 0.5379, 0.7349], ["Sc", 0.4982, 0.2854, 0.8899], ["O", 0.1145, 0.0954, 0.9847], ["O", 0.611, 0.707, 0.7695], ["O", 0.9139, 0.9859, 0.7493], ["O", 0.2265, 0.8754, 0.8755], ["Sc", 0.9616, 0.7473, 0.6146], ["Sc", 0.364, 0.7948, 0.5832], ["Sc", 0.0101, 0.8337, 0.7302], ["Sc", 0.4737, 0.4618, 0.6841], ["O", 0.5545, 0.0543, 0.6351], ["O", 0.6166, 0.6187, 0.9808], ["Sc", 0.0013, 0.578, 0.6901], ["O", 0.5623, 0.0587, 0.7482], ["O", 0.8921, 0.2851, 0.5702], ["Sc", 0.2408, 0.7833, 0.6838], ["Sc", 0.3921, 0.9064, 0.9004], ["O", 0.1198, 0.6812, 0.7292], ["Sc", 0.9381, 0.102, 0.578], ["O", 0.8724, 0.2246, 0.8555], ["O", 0.965, 0.259, 0.9516], ["O", 0.9317, 0.549, 0.6274], ["O", 0.3712, 0.1292, 0.6977], ["O", 0.3433, 0.6051, 0.687], ["O", 0.1419, 0.4224, 0.5822], ["Sc", 0.0369, 0.2999, 0.7727], ["Sc", 0.7304, 0.994, 0.7375], ["O", 0.6263, 0.1992, 0.8511], ["Sc", 0.738, 0.6919, 0.7219], ["O", 0.6219, 0.1312, 0.9929], ["O", 0.9943, 0.1641, 0.636], ["Sc", 0.7442, 0.3824, 0.718], ["N", 0.0112, 0.7826, 0.9452], ["O", 0.3011, 0.6261, 0.5759], ["N", 0.9375, 0.9568, 0.8778], ["O", 0.7428, 0.7131, 0.8805], ["O", 0.3404, 0.8855, 0.6401], ["O", 0.1266, 0.278, 0.8283], ["Sc", 0.2845, 0.0463, 0.5125], ["Sc", 0.7457, 0.3515, 0.5434], ["Sc", 0.5835, 0.1176, 0.5459], ["O", 0.5516, 0.4753, 0.889], ["O", 0.1211, 0.8954, 0.7867], ["O", 0.6937, 0.2196, 0.4968], ["O", 0.646, 0.5518, 0.6846], ["N", 0.12, 0.1794, 0.7321], ["O", 0.0528, 0.4949, 0.4918], ["Sc", 0.1027, 0.9624, 0.9147], ["O", 0.2449, 0.9123, 0.5565], ["Sc", 0.9819, 0.0915, 0.6975], ["O", 0.3777, 0.3902, 0.4595], ["Sc", 0.4765, 0.9724, 0.6905], ["Sc", 0.9855, 0.3635, 0.6241], ["Sc", 0.0961, 0.6227, 0.9105], ["Sc", 0.7782, 0.0749, 0.8774], ["Sc", 0.2309, 0.0261, 0.7461], ["O", 0.7677, 0.7362, 0.609], ["O", 0.3752, 0.3908, 0.6352], ["O", 0.3563, 0.8848, 0.4608], ["O", 0.8608, 0.7541, 0.7815], ["Sc", 0.2373, 0.5273, 0.6303], ["O", 0.3154, 0.4853, 0.9575], ["O", 0.8968, 0.7456, 0.6864], ["Sc", 0.2021, 0.4512, 0.8425], ["O", 0.4526, 0.7489, 0.9439], ["O", 0.3066, 0.6338, 0.7905], ["O", 0.2621, 0.6147, 0.8791], ["Sc", 0.4401, 0.2068, 0.6296], ["O", 0.4001, 0.1576, 0.5632], ["O", 0.8059, 0.3593, 0.654], ["N", 0.1167, 0.9429, 0.6878], ["O", 0.6175, 0.3402, 0.7654], ["Sc", 0.1941, 0.7586, 0.8268], ["O", 0.3554, 0.3782, 0.7295]]}, "structure_after_r2scan": {"lattice_angstrom": [[10.88, 0.0, 0.0], [0.0, 10.88, 0.0], [0.0, 0.0, 30.487]], "sites_fractional": [["Si", 0.0049, 0.9776, 0.444], ["Si", 0.2763, 0.2817, 0.447], ["Si", 0.9725, 0.4652, 0.4491], ["Si", 0.2564, 0.7737, 0.4445], ["Si", 0.4733, 0.9778, 0.4453], ["Si", 0.7574, 0.2672, 0.4488], ["Si", 0.4809, 0.4935, 0.4481], ["Si", 0.7981, 0.7851, 0.455], ["Si", 0.1197, 0.3704, 0.4029], ["Si", 0.3746, 0.1281, 0.402], ["Si", 0.1247, 0.8716, 0.3948], ["Si", 0.3732, 0.6303, 0.4032], ["Si", 0.6223, 0.3795, 0.4036], ["Si", 0.8793, 0.1259, 0.4069], ["Si", 0.6363, 0.8747, 0.408], ["Si", 0.8765, 0.6262, 0.4075], ["Si", 0.9991, 0.2462, 0.3574], ["Si", 0.2517, 0.0037, 0.3555], ["Si", 0.9961, 0.7417, 0.3562], ["Si", 0.2469, 0.5019, 0.3584], ["Si", 0.5023, 0.2517, 0.3573], ["Si", 0.7505, 0.0033, 0.3596], ["Si", 0.5053, 0.7531, 0.3592], ["Si", 0.7512, 0.504, 0.359], ["Si", 0.125, 0.125, 0.3123], ["Si", 0.375, 0.375, 0.3123], ["Si", 0.125, 0.625, 0.3123], ["Si", 0.375, 0.875, 0.3123], ["Si", 0.625, 0.125, 0.3123], ["Si", 0.875, 0.375, 0.3123], ["Si", 0.625, 0.625, 0.3123], ["Si", 0.875, 0.875, 0.3123], ["Si", 0.0, 0.0, 0.2676], ["Si", 0.25, 0.25, 0.2676], ["Si", 0.0, 0.5, 0.2676], ["Si", 0.25, 0.75, 0.2676], ["Si", 0.5, 0.0, 0.2676], ["Si", 0.75, 0.25, 0.2676], ["Si", 0.5, 0.5, 0.2676], ["Si", 0.75, 0.75, 0.2676], ["Si", 0.125, 0.375, 0.223], ["Si", 0.375, 0.125, 0.223], ["Si", 0.125, 0.875, 0.223], ["Si", 0.375, 0.625, 0.223], ["Si", 0.625, 0.375, 0.223], ["Si", 0.875, 0.125, 0.223], ["Si", 0.625, 0.875, 0.223], ["Si", 0.875, 0.625, 0.223], ["Si", 0.0, 0.25, 0.1784], ["Si", 0.25, 0.0, 0.1784], ["Si", 0.0, 0.75, 0.1784], ["Si", 0.25, 0.5, 0.1784], ["Si", 0.5, 0.25, 0.1784], ["Si", 0.75, 0.0, 0.1784], ["Si", 0.5, 0.75, 0.1784], ["Si", 0.75, 0.5, 0.1784], ["Si", 0.125, 0.125, 0.1338], ["Si", 0.375, 0.375, 0.1338], ["Si", 0.125, 0.625, 0.1338], ["Si", 0.375, 0.875, 0.1338], ["Si", 0.625, 0.125, 0.1338], ["Si", 0.875, 0.375, 0.1338], ["Si", 0.625, 0.625, 0.1338], ["Si", 0.875, 0.875, 0.1338], ["Si", 0.9984, 0.9969, 0.0884], ["Si", 0.2489, 0.2518, 0.0891], ["Si", 0.9988, 0.4978, 0.0866], ["Si", 0.2534, 0.7494, 0.0907], ["Si", 0.4986, 0.9979, 0.0874], ["Si", 0.7523, 0.2496, 0.0875], ["Si", 0.5018, 0.4992, 0.0887], ["Si", 0.7486, 0.7529, 0.0869], ["Si", 0.1224, 0.3655, 0.0411], ["Si", 0.3739, 0.1297, 0.0444], ["Si", 0.1312, 0.8712, 0.046], ["Si", 0.3756, 0.6267, 0.0453], ["Si", 0.6296, 0.3802, 0.0426], ["Si", 0.8688, 0.114, 0.0421], ["Si", 0.6208, 0.8746, 0.039], ["Si", 0.8771, 0.6311, 0.0413], ["Si", 0.0154, 0.2116, 0.9984], ["Si", 0.2351, 0.0145, 0.0021], ["Si", 0.0319, 0.7333, 0.9982], ["Si", 0.2365, 0.5155, 0.0027], ["Si", 0.5179, 0.2367, 0.0011], ["Si", 0.7204, 0.0201, 0.9923], ["Si", 0.5116, 0.7269, 0.9952], ["Si", 0.732, 0.527, 0.9968], ["Sc", 0.2252, 0.2783, 0.6874], ["N", 0.7235, 0.9762, 0.8181], ["Sc", 0.4363, 0.7651, 0.7767], ["O", 0.0908, 0.4835, 0.7842], ["Sc", 0.9258, 0.5884, 0.8016], ["Sc", 0.0592, 0.858, 0.5247], ["O", 0.0, 0.9273, 0.5895], ["O", 0.8534, 0.3769, 0.4687], ["N", 0.1143, 0.4352, 0.6797], ["O", 0.1264, 0.6131, 0.9839], ["O", 0.0214, 0.7011, 0.5554], ["O", 0.6435, 0.8747, 0.6905], ["O", 0.3532, 0.1242, 0.7902], ["Sc", 0.4716, 0.2325, 0.7439], ["O", 0.6135, 0.269, 0.5826], ["O", 0.4874, 0.0365, 0.495], ["Sc", 0.0185, 0.2713, 0.891], ["N", 0.9155, 0.8776, 0.4735], ["O", 0.5408, 0.81, 0.5747], ["Sc", 0.7055, 0.2024, 0.6391], ["O", 0.1894, 0.7326, 0.4908], ["Sc", 0.1673, 0.013, 0.617], ["O", 0.1132, 0.1261, 0.5603], ["Sc", 0.7452, 0.3096, 0.8155], ["O", 0.0734, 0.454, 0.8906], ["Sc", 0.1457, 0.5869, 0.5347], ["N", 0.4794, 0.8562, 0.8339], ["O", 0.2391, 0.2293, 0.4956], ["Sc", 0.5254, 0.0437, 0.8207], ["O", 0.1405, 0.1312, 0.8941], ["O", 0.3393, 0.3388, 0.861], ["O", 0.4724, 0.2813, 0.9536], ["Sc", 0.2667, 0.1702, 0.8492], ["O", 0.5297, 0.5545, 0.4933], ["O", 0.0373, 0.6793, 0.8465], ["O", 0.791, 0.4925, 0.9493], ["O", 0.2812, 0.9583, 0.9552], ["O", 0.7818, 0.1096, 0.6882], ["O", 0.8554, 0.2923, 0.7609], ["O", 0.7424, 0.0481, 0.5844], ["O", 0.69, 0.5193, 0.5683], ["O", 0.354, 0.8775, 0.7311], ["O", 0.8035, 0.4824, 0.8346], ["Sc", 0.4104, 0.5774, 0.9166], ["Sc", 0.2234, 0.2653, 0.5637], ["N", 0.7455, 0.9816, 0.9396], ["O", 0.1138, 0.0053, 0.4815], ["Sc", 0.6646, 0.8967, 0.6171], ["O", 0.1222, 0.6897, 0.6431], ["O", 0.7319, 0.7312, 0.4984], ["Sc", 0.2332, 0.539, 0.7401], ["O", 0.2452, 0.1867, 0.6274], ["Sc", 0.6674, 0.7976, 0.8265], ["Sc", 0.7465, 0.5581, 0.6276], ["Sc", 0.8441, 0.8344, 0.9183], ["O", 0.5656, 0.2933, 0.6794], ["Sc", 0.6149, 0.663, 0.5363], ["Sc", 0.7222, 0.5372, 0.8921], ["O", 0.42, 0.0848, 0.878], ["Sc", 0.9201, 0.9242, 0.8136], ["O", 0.8512, 0.5421, 0.7355], ["Sc", 0.4942, 0.2866, 0.8913], ["O", 0.113, 0.0965, 0.9855], ["O", 0.6088, 0.7148, 0.7695], ["O", 0.9076, 0.9906, 0.7484], ["O", 0.2235, 0.8781, 0.8766], ["Sc", 0.9582, 0.7516, 0.6145], ["Sc", 0.3585, 0.8019, 0.5824], ["Sc", 0.0063, 0.8386, 0.7306], ["Sc", 0.4689, 0.4657, 0.6842], ["O", 0.548, 0.0596, 0.6348], ["O", 0.6169, 0.6218, 0.9819], ["Sc", 0.9972, 0.5831, 0.6904], ["O", 0.5568, 0.0631, 0.7482], ["O", 0.8797, 0.2898, 0.5716], ["Sc", 0.2374, 0.7867, 0.6836], ["Sc", 0.3893, 0.9097, 0.9013], ["O", 0.1159, 0.6858, 0.7295], ["Sc", 0.9314, 0.1066, 0.5776], ["O", 0.8698, 0.2262, 0.8561], ["O", 0.9617, 0.257, 0.9522], ["O", 0.9264, 0.5528, 0.6277], ["O", 0.3654, 0.1334, 0.6979], ["O", 0.3383, 0.6101, 0.6869], ["O", 0.1376, 0.426, 0.5825], ["Sc", 0.0346, 0.3045, 0.7732], ["Sc", 0.7246, 1.0, 0.736], ["O", 0.6237, 0.2023, 0.8521], ["Sc", 0.7344, 0.6955, 0.7219], ["O", 0.6211, 0.1322, 0.9921], ["O", 0.9905, 0.1684, 0.6358], ["Sc", 0.7408, 0.3866, 0.7188], ["N", 0.01, 0.7852, 0.9459], ["O", 0.2969, 0.6325, 0.5769], ["N", 0.9339, 0.9565, 0.8779], ["O", 0.7395, 0.7156, 0.8805], ["O", 0.3337, 0.8903, 0.6397], ["O", 0.1235, 0.2816, 0.8288], ["Sc", 0.2814, 0.0479, 0.5101], ["Sc", 0.7376, 0.3586, 0.5422], ["Sc", 0.5809, 0.1223, 0.5441], ["O", 0.55, 0.4761, 0.8907], ["O", 0.1167, 0.9013, 0.7868], ["O", 0.691, 0.2232, 0.4963], ["O", 0.6419, 0.5563, 0.6853], ["N", 0.1167, 0.1846, 0.7318], ["O", 0.0517, 0.4946, 0.4921], ["Sc", 0.0998, 0.9649, 0.9162], ["O", 0.2391, 0.9202, 0.5564], ["Sc", 0.9774, 0.0968, 0.6973], ["O", 0.3756, 0.3893, 0.4603], ["Sc", 0.4705, 0.9778, 0.6899], ["Sc", 0.9794, 0.3679, 0.6239], ["Sc", 0.0964, 0.6255, 0.9114], ["Sc", 0.7766, 0.0769, 0.8791], ["Sc", 0.228, 0.0318, 0.7459], ["O", 0.7646, 0.7424, 0.611], ["O", 0.3695, 0.395, 0.6359], ["O", 0.3542, 0.886, 0.4609], ["O", 0.8591, 0.7584, 0.7825], ["Sc", 0.2323, 0.5318, 0.6301], ["O", 0.3097, 0.4874, 0.9573], ["O", 0.8932, 0.7498, 0.6873], ["Sc", 0.2002, 0.4542, 0.8435], ["O", 0.4515, 0.7505, 0.9447], ["O", 0.3031, 0.6426, 0.7901], ["O", 0.2615, 0.6176, 0.8794], ["Sc", 0.4358, 0.2125, 0.6267], ["O", 0.3956, 0.1625, 0.5617], ["O", 0.8016, 0.364, 0.655], ["N", 0.1117, 0.9477, 0.6877], ["O", 0.614, 0.341, 0.7656], ["Sc", 0.1899, 0.764, 0.8275], ["O", 0.3505, 0.3833, 0.7295]]}, "definitions": "The barrier for holes is the channel's valence edge less the insulator's, and that for electrons is the insulator's conduction edge less the channel's. By our own rule, the glass's valence edge passes over one filled level for every 20 anions, which in oxides usually puts it 0.2 to 0.7 eV under the highest, and with nitrogen can put it further. Its conduction edge passes over up to as many empty levels that are spread over fewer than ten atoms.", "run_times": ["r²SCAN and HSE06 on the channel's crystal in our DFT code (8 atoms): 26 s on 16 vCPUs (Intel Xeon).", "melt, quench and vibrations of the glass with PET-MAD, 6 runs (107 atoms): 2,250 to 2,379 s each on 4 vCPUs (AMD EPYC).", "r²SCAN relaxation of the glass in our DFT code, 6 runs (107 atoms): 133 to 619 s each on 16 vCPUs (AMD EPYC, Intel Xeon).", "levels of the glass in our DFT code, once with HSE06 and twice with dielectric-dependent PBE0, 6 runs (107 atoms): 190 to 621 s each on 16 vCPUs (AMD EPYC, Intel Xeon).", "melt and quench of the insulator on the channel with PET-MAD, 10 runs (222 atoms): 523 to 1,394 s each on 16 vCPUs (AMD EPYC, Intel Xeon).", "r²SCAN relaxation of the stack in our DFT code, 10 runs (222 atoms): 98 to 248 s each on 16 vCPUs (AMD EPYC, Intel Xeon)."]}